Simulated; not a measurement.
{"formula": "Pd3As", "space_group": "I-4", "property": "relaxed structure and formation energy", "method": {"name": "r²SCAN", "program": "dft", "known_error": "On compounds other than oxides and halides in our tests, it missed measured formation enthalpies by 0.06 eV per atom and volumes by 1.6% on average. Its competing phases and elements may have used any of our builds. Put on one zero, their energies agreed within 0.13 meV per atom in nine of ten, but about one magnetic run in fifty ended in another state."}, "notes": ["A learned potential took the relaxation's first steps, and DFT finished it. No distortion of lower symmetry was looked for, except any that an order of spins or orbitals brings, so the crystal may be unstable against one.", "The hull is built from a list of measured and predicted phases of these elements, in the same method. Most of those were relaxed by a learned potential and then loosely by DFT, which in a few left the potential's cell as it was.", "In our tests the cohesive energies of 22 transition metals missed by 0.4 eV per atom on average, and a compound carries its elements' errors in proportion.", "The states at the Fermi level are averaged over about 0.1 eV.", "A label such as Pd1 counts that element's sites, in the structure's order."], "structure": {"cell": {"a": 10.06, "c": 4.842}, "sites": [["Pd", "8g", 0.0322, 0.1352, 0.2273], ["Pd", "8g", 0.076, 0.6119, 0.0103], ["Pd", "8g", 0.1723, 0.7208, 0.4947], ["As", "8g", 0.0446, 0.2181, 0.7297]], "relaxed_in": "r²SCAN", "before_relaxation": {"source": "a calculated one from the Materials Project", "space_group": "I-4", "cell": {"a": 10.07, "c": 4.848}, "sites": [["Pd", "8g", 0.0309, 0.1352, 0.2287], ["Pd", "8g", 0.0769, 0.6112, 0.0115], ["Pd", "8g", 0.1736, 0.7206, 0.4963], ["As", "8g", 0.043, 0.2185, 0.7309]]}}, "values": {"formation_energy_eV_per_atom": -0.368, "energy_above_hull_meV_per_atom": 0, "cohesive_energy_eV_per_atom": 4.16, "band_gap_eV": 0.0, "states_at_fermi_level_per_eV_per_atom": 0.38, "unenhanced_sommerfeld_coefficient_mJ_per_K2_per_mol_of_atoms": 0.9, "density_g_per_cm3": 10.69, "volume_Å3_per_atom": 15.31, "magnetic_order": "none", "dimensions_of_bonding": 3, "is_polar": false, "nearest_neighbours_Å": {"Pd–As": 2.47}, "neighbours": {"Pd1": "4 As at 2.55 to 2.69 Å and 7 Pd at 2.80 to 2.96 Å", "Pd2": "2 As at 2.47 and 2.50 Å and 12 Pd at 2.72 to 3.27 Å", "Pd3": "3 As (1 at 2.48, 1 at 2.54 and 1 at 2.64 Å) and 10 Pd at 2.76 to 3.21 Å", "As": "9 Pd at 2.47 to 2.69 Å"}, "lowest_mixture_of_other_formulas": [{"formula": "Pd5As2", "space_group": "P6_3", "share_of_atoms": 0.7, "formation_energy_eV_per_atom": -0.376, "structure_is_by_analogy": true}, {"formula": "Pd5As", "space_group": "C2/m", "share_of_atoms": 0.3, "formation_energy_eV_per_atom": -0.273, "structure_is_from": "the Materials Project"}], "energy_above_that_mixture_meV_per_atom": -23}, "measured": ["Measured: density 10.88 g/cm³ (tetragonal, synthetic).", "Measured: density 10.91 g/cm³ (Fe3P type, X-ray density)."], "notes_on_the_results": {"notes": ["Through its 4 As, Pd1 shares edges with 7 Pd, and corners with 18 Pd (Pd–As–Pd 71 to 146°). Through its 2 As, Pd2 shares an edge with 1 Pd, and corners with 14 Pd (Pd–As–Pd 72 to 146°). Through its 3 As, Pd3 shares edges with 3 Pd, and corners with 18 Pd (Pd–As–Pd 70 to 141°).", "The formation energy is relative to fcc Pd (ferromagnetic in r²SCAN, unlike the real metal; the moments lower that metal by about 10 meV per Pd atom) and black As (not its usual form).", "Learned potentials relaxed some other structures of this formula and put them higher, and DFT didn't calculate them, so one may still be lower. The nearest are in space groups Pnma and Pmma, and are estimated to lie about 15 and 160 meV per atom higher.", "The relaxed crystal is itself among the listed phases, one from the Materials Project, and the Materials Project or the COD lists a sample in its space group.", "No lower state came from starting with parallel spins."]}, "run_times": {"relaxation_and_ground_state": ["r²SCAN single point, 2 runs (16 atoms): 25 s (45 k-points, spin-polarised) and 25 s (160 k-points, light settings) on 4 vCPUs (AMD EPYC).", "r²SCAN single point, 3 runs (16 atoms): from 17 s (160 k-points, spin-polarised, light settings) to 20 s (375 k-points) on 16 vCPUs (AMD EPYC), summing to 56 s.", "r²SCAN relaxation (16 atoms, 160 k-points, 4 steps): 18 s on 16 vCPUs (AMD EPYC).", "r²SCAN single point with band energies (16 atoms, 180 k-points, bands at 166 k-points): 32 s on 16 vCPUs (AMD EPYC).", "Together these used 32 vCPU-minutes."]}}